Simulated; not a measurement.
{"formula": "BaIrAl4", "space_group": "Pmma", "property": "optical response and colour of a metal", "method": {"name": "r²SCAN", "program": "dft", "known_error": "In our tests on 21 metals, its reflectance near 633 nm missed the measured one by 4 percentage points in the median, but by 19 to 28 in copper, TiN and AuAl₂, and in an earlier test by 38 in VN."}, "notes": ["The spectrum is that of independent particles, without local fields or spin–orbit coupling. The free electrons' damping isn't calculated, but taken as 0.1 eV. The transitions between bands are smeared by 0.1 eV, and their lifetimes, which would smooth peaks and dips, are left out.", "A reflectance is a flat surface's at normal incidence, and the colour is that of its mirror reflection in daylight. They and ε are means over polarisations. The film is free-standing and has that mean ε, and the sunlight is AM1.5G. The sphere is far smaller than the wavelength, and a value for a range is a mean over photon energy. The dip is the lowest clear local minimum from 390 to 750 nm, and its place is only rough.", "The lowest plasmon is taken as the first energy at which ε₁ rises through zero with an ε₂ under 2, or under 5 if that zero is sharp. The strongest peak of energy loss can lie far higher. Over 8 eV ε₁ often grazes zero, so the plasmon can be many eV wide, and another zero could have counted. Its energy hasn't been tested against measurement."], "structure": {"cell": {"a": 7.97, "b": 4.158, "c": 7.836}, "sites": [["Ba", "2e", 0.25, 0, 0.4027], ["Ir", "2e", 0.25, 0, 0.8353], ["Al", "2a", 0, 0, 0], ["Al", "2f", 0.25, 0.5, 0.0551], ["Al", "4j", 0.073, 0.5, 0.7508]], "relaxed_in": "r²SCAN", "starting_structure": "a calculated one, made by putting other elements into a structure from the Materials Project or the Crystallography Open Database and relaxing it with the learned potential PET-OMat"}, "values": {"unscreened_plasma_energy_of_free_electrons_eV": 3.48, "least_unscreened_plasma_energy_over_polarisations_eV": 2.99, "polarisation_of_plasmon_and_onset": "along b", "lowest_plasmon_eV": 12.82, "interband_onset_eV": null, "reflectance_percent": {"450 nm": 47, "550 nm": 49, "633 nm": 48, "650 nm": 48}, "permittivity_at_633_nm": {"ε1": 4.5, "ε2": 17}, "dip_in_reflectance": {"wavelength_nm": 430, "reflectance_percent": 45}, "interband_ε2": {"0.5 eV": 29, "0.75 eV": 20, "1 eV": 19, "1.25 eV": 18, "1.5 eV": 21, "2 eV": 17, "3 eV": 13, "5 eV": 7.8}, "colour_CIELAB": {"L*": 75, "a*": -2, "b*": 2, "C*": 2}, "sunlight_absorbed_by_an_opaque_piece_percent": 49, "daylight_through_a_10_nm_film_percent": 25, "width_of_hyperbolic_range_eV": 0.0, "absorption_of_a_small_sphere_in_water_um2_per_um3": {"400 to 700 nm": 15, "700 to 1350 nm": 5.9}, "mean_interband_ε2_from_800_to_2500_nm": 21}, "ground_state": {"method": "r²SCAN", "program": "dft", "energy_above_hull_meV_per_atom": 8, "magnetic_order": "none"}, "notes_on_the_results": {"notes": ["The free electrons' plasma energy is 3.48 eV (3.3 along a, 4.1 along b and 3.0 along c). The plasmon is given for light polarised along b, where the crystal conducts best. That polarisation's ε₁ first rises through zero at 1.03 eV, but with an ε₂ of 13 that is too damped to count as a plasmon. The lowest zero that is sharp, or has little loss, is the plasmon at 12.82 eV.", "For light polarised along b, the ε₂ of the transitions between bands is already over 1 at 0.3 eV, the lowest energy that is looked at, so no onset is given. A clear window, in which it stays under 1 just above the plasmon, is looked for only where the plasmon lies under 5 eV.", "At 633 nm, by axis, ε is 4.7 + 19i along a, 9.3 + 17i along b and −0.44 + 14i along c. Depending on the polarisation, it reflects 49% along a, 46% along b and 49% along c, a contrast of 3 points.", "The absorption of a small sphere of it in water has no strong, clear peak between 0.5 and 5 eV, but rises to 64 μm² per μm³ by 5 eV. The sphere's plasmon needs ε₁ near −3.5 and a small ε₂.", "From 2.41 eV to 3.43 eV, ε₁ is negative for one polarisation and positive for another, and that is the widest of several such stretches. But to count as hyperbolic it has to be larger in size than ε₂ in both, and no such range is 0.05 eV wide. Within that stretch it comes nearest at 2.72 eV, where ε is −3.4 + 16i along a, 4.1 + 15i along b and 0.36 + 11i along c."]}, "run_times": {"this_property": ["r²SCAN single point with independent-particle optics (12 atoms, 224 k-points, 112-point k-mesh for the optics, 134 bands, k·p interpolation between the k-points): 91 s on 4 vCPUs (AMD EPYC)."]}}